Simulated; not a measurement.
{"formula": "GdNi2P2", "space_group": "I4/mmm", "property": "plasma frequency and Fermi velocity", "method": {"name": "r²SCAN", "program": "The DFT code and BoltzTraP2 26.3.1", "known_error": "In our tests on 28 metals, its plasma frequencies missed the measured ones by 13% in the median and were mostly too high, most of all in the magnets Fe and FeSn, at 1.7 and 2.6 times the measured."}, "notes": ["BoltzTraP2 interpolated the bands from 1101 irreducible k-points. The sums over the Fermi surface are at 300 K, without spin–orbit coupling, averaged over magnetic domains. The plasma frequency is Drude's, unscreened. All electrons are taken to have one mean free path λ, which isn't calculated. Correlations that make electrons heavier are left out.", "These are the figures of the magnetic order that is given, and can change much with that order.", "The remaining notes are on the crystal's structure and ground state.", "r²SCAN can choose the wrong magnetic order in a metal."], "values": {"plasma_frequency_eV": 3.97, "rms_fermi_velocity_1e5_m_per_s": 5.16, "resistivity_times_mean_free_path_1e-16_ohm_m2": 16.6, "lowest_plasma_frequency_eV": 3.85, "highest_plasma_frequency_eV": 4.21, "resistivity_times_mean_free_path_along_best_axis_1e-16_ohm_m2": 14.6, "resistivity_times_mean_free_path_along_worst_axis_1e-16_ohm_m2": 17.8}, "structure": {"cell": {"a": 3.885, "c": 9.359}, "sites": [["Gd", "2a", 0, 0, 0], ["Ni", "4d", 0, 0.5, 0.25], ["P", "4e", 0, 0, 0.3748]], "relaxed_in": "r²SCAN", "starting_structure": "a calculated one from the Materials Project"}, "ground_state": {"method": "r²SCAN", "program": "dft", "energy_above_hull_meV_per_atom": 0, "magnetic_order": "antiferromagnetic"}, "notes_on_the_results": {"notes": ["The plasma frequency is 3.85 eV in the ab plane and 4.21 along c, with a root mean square of 3.97. On their own k-mesh, these sums have 0.32 states per eV and atom at the Fermi level.", "The resistivity times λ is 17.8 × 10⁻¹⁶ Ω m² in the ab plane and 14.6 along c, with a harmonic mean of 16.6."]}, "run_times": {"this_property": ["r²SCAN single point with band energies, 6 runs (10 atoms, 800 k-points, spin-polarised): from 26 s (bands at 164 k-points) to 48 s (bands at 550 k-points) on 16 vCPUs (AMD EPYC), summing to 3.5 min.", "BoltzTraP2, band interpolation and Boltzmann transport, 3 runs (10 atoms, 10 bands): from 6 s (164 irreducible k-points) to 11 s (1,101 irreducible k-points) on 4 vCPUs (Intel Xeon), summing to 23 s.", "Together these used 57 vCPU-minutes."]}}